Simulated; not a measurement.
{"formula": "ScTa4C4", "space_group": "I4/m", "property": "plasma frequency and Fermi velocity", "method": {"name": "r²SCAN", "program": "The DFT code and BoltzTraP2 26.3.1", "known_error": "In our tests on 28 metals, its plasma frequencies missed the measured ones by 13% in the median and were mostly too high, most of all in the magnets Fe and FeSn, at 1.7 and 2.6 times the measured."}, "notes": ["BoltzTraP2 interpolated the bands from 644 irreducible k-points. The sums over the Fermi surface are at 300 K, without spin–orbit coupling. The plasma frequency is Drude's, unscreened. All electrons are taken to have one mean free path λ, which isn't calculated. Correlations that make electrons heavier are left out."], "values": {"plasma_frequency_eV": 4.09, "rms_fermi_velocity_1e5_m_per_s": 6.81, "resistivity_times_mean_free_path_1e-16_ohm_m2": 20.8, "lowest_plasma_frequency_eV": 3.07, "highest_plasma_frequency_eV": 5.59, "resistivity_times_mean_free_path_along_best_axis_1e-16_ohm_m2": 11.9, "resistivity_times_mean_free_path_along_worst_axis_1e-16_ohm_m2": 33.3}, "structure": {"cell": {"a": 7.144, "c": 4.418}, "sites": [["Sc", "2a", 0, 0, 0], ["Ta", "8h", 0.1822, 0.3841, 0], ["C", "8h", 0.0998, 0.6968, 0]], "relaxed_in": "r²SCAN", "starting_structure": "a calculated one from the Alexandria database"}, "ground_state": {"method": "r²SCAN", "program": "dft", "energy_above_hull_meV_per_atom": 0, "magnetic_order": "none"}, "notes_on_the_results": {"notes": ["The plasma frequency is 3.07 eV in the ab plane and 5.59 along c, with a root mean square of 4.09. On their own k-mesh, these sums have 0.17 states per eV and atom at the Fermi level.", "The resistivity times λ is 33.3 × 10⁻¹⁶ Ω m² in the ab plane and 11.9 along c, with a harmonic mean of 20.8."]}, "run_times": {"this_property": ["r²SCAN single point with band energies (9 atoms, 384 k-points, bands at 112 k-points): 18 s on 4 vCPUs (Intel Xeon).", "r²SCAN single point with band energies, 4 runs (9 atoms, 384 k-points): from 9 s (bands at 320 k-points) to 13 s (bands at 282 k-points) on 16 vCPUs (AMD EPYC), summing to 44 s.", "BoltzTraP2, band interpolation and Boltzmann transport, 3 runs (9 atoms, 4 bands): from 5 s (112 irreducible k-points) to 8 s (644 irreducible k-points) on 4 vCPUs (AMD EPYC), summing to 19 s.", "Together these used 14 vCPU-minutes."]}}